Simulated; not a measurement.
{"material": "amorphous SiO₂/largely crystalline HfO₂ with an oxide layer of 50% La and 50% Pm", "family": "dipole layers between amorphous silica and largely crystalline hafnia", "design": {"dopant": "La", "codopant": "Pm", "share": 50}, "added_cations_1e14_per_cm2": {"La": 3.63, "Pm": 3.63}, "method": "Learned potentials made this structure. NEP89 quenched the two films, and PET-MAD relaxed them, and then, with every mass set to 25 u, melted the middle of the stack at 5000 K, held it at 3200 K for 4.5 ps, cooled it to 1400 K in 9 ps and then to 100 K, and relaxed it. r²SCAN in our DFT code at 500 eV (PAW, Γ point, dipole correction) then relaxed it for up to 12 steps, towards 0.12 eV/Å. Atoms tagged 0 stayed where the potentials put them, and those tagged 2 moved as one body. The undoped stacks' and crystalline oxides' values were calculated beforehand in our DFT code, with the same PAW files. A threshold shift is the vacuum step of a blank, which is the same stack with a layer of HfO₂, less this stack's. The learned potential is poor for open 4f shells, so it melted La in place of Pm, and only the DFT relaxation tells the two apart. There Pm is trivalent, with its 4f electrons held in the core, so their levels are left out of the gap.", "check_against_measurements": "This method missed its check: for six elements, differences between mean shifts were 0.32 V off, where 0.25 was allowed and predicting no change gives 0.44. That supports a large change's direction, and not its size. The other quantities are unchecked. No measured shift was compared for Pm.", "limits": "There is no silicon channel, gate metal or fixed charge, and the layer was put at the interface by hand. The potentials have no explicit long-range electrostatics. PET-MAD's energies favour large dipoles more than r²SCAN's do, so it probably exaggerates differences between layers. The slab's free faces can set its gap. The melt's height is fixed by an assumed volume for each oxide, which the added thickness mostly repeats.", "note": "This is one small glass. Its step scatters from glass to glass by 0.6 to 1.2 V, depending on the layer, so only the mean of many is a prediction. A state's shares are as our DFT code divides it among the atoms, and another division would give other shares.", "caution": "Some of these results are doubtful; see the notes after them.", "zero_of_the_shifts": "The blank only adds HfO₂ to HfO₂, which should shift nothing, yet its vacuum step lies 0.26 ± 0.05 V from that of the stack with no layer, for an unknown cause. So the zero of these shifts is unsure by about that much, and those from the blank were mostly more negative than the measured ones.", "threshold_shift_of_all_cells_V": {"mean": -0.675, "standard_error": 0.064, "cells": 128, "mean_from_the_stack_with_no_layer": -0.411}, "r2SCAN": {"vacuum_step_hafnia_less_silica_eV": -1.697, "slab_gap_eV": 3.856, "highest_filled_state_shares": {"O": 0.95, "Si": 0.02, "Hf": 0.0, "Pm": 0.01, "La": 0.02}, "lowest_empty_state_shares": {"O": 0.39, "Si": 0.0, "Hf": 0.6, "Pm": 0.0, "La": 0.0}, "threshold_shift_V": 0.93, "largest_force_left_eV_per_angstrom": 0.261, "dopants": {"La": {"effective_coordination_number": 5.12, "oxygen_bond_angstrom": 2.402, "share_of_its_oxygens_on_Si": 0.4, "share_of_its_oxygens_on_Hf": 0.55}, "Pm": {"effective_coordination_number": 5.55, "oxygen_bond_angstrom": 2.401, "share_of_its_oxygens_on_Si": 0.5, "share_of_its_oxygens_on_Hf": 0.5}}, "Si_O_Si_bridges": 42, "oxygens_on_one_Si": 12, "O_O_bonds": 0}, "structure_from_the_learned_potentials": {"cell_angstrom": [10.5, 10.5, 30.0], "elements": "O Si Si O O Si Si O O Si O O O O O O Si Si O O O O O Si O O O O O Si O O Si Si Si O O O O O Si O Si O O Si O Si O O O O O O Si Si Si O Si O Si O O O O O Si Si Si O O O O O Hf O O O O O Hf O Hf O Hf O O O O Hf O O O O O Hf O Hf Hf O Hf O O Hf Hf O O O O Hf O O Hf O O Hf Hf O Hf Hf O Hf Hf O O O Hf O O O O Hf O Hf O O Hf Hf O O O O O O O Pm La O O O O O Pm O La O O O Pm La Pm O La O", "tags": "10001001011011011111001100001111101001110010110010011001110010110010011122221221212122121122222112222121121211221221121211111121211221122211111111111111111111111111", "positions_angstrom": [[2.118, 3.133, 11.161], [0.858, 0.258, 6.804], [0.683, 7.931, 6.456], [0.767, 7.976, 8.087], [4.259, 5.822, 13.528], [5.648, 7.048, 6.711], [1.409, 3.101, 6.869], [5.228, 7.614, 11.94], [6.904, 7.275, 5.659], [5.826, 0.79, 15.194], [8.856, 0.504, 13.228], [8.52, 2.298, 8.332], [4.781, 0.091, 16.279], [0.109, 2.012, 12.179], [2.857, 6.079, 8.176], [2.376, 0.608, 11.97], [3.744, 6.905, 12.478], [9.03, 1.914, 12.46], [10.114, 6.727, 11.074], [2.189, 9.23, 10.157], [10.346, 3.455, 6.611], [1.143, 9.414, 5.922], [5.031, 4.45, 16.813], [9.631, 8.285, 11.421], [4.306, 6.373, 6.055], [8.108, 4.556, 7.11], [7.948, 8.412, 7.743], [8.141, 2.042, 5.859], [0.004, 8.925, 12.659], [8.197, 3.02, 9.782], [8.11, 5.387, 12.123], [2.998, 6.217, 11.161], [5.192, 8.412, 10.504], [8.178, 8.204, 6.123], [9.763, 9.774, 13.836], [1.36, 10.481, 8.327], [1.685, 6.778, 5.928], [3.35, 1.406, 9.699], [6.452, 9.102, 9.754], [2.986, 8.116, 13.208], [8.206, 0.493, 6.412], [6.148, 6.028, 7.859], [8.494, 4.761, 13.607], [6.993, 0.261, 7.507], [5.809, 10.116, 14.064], [3.057, 0.048, 10.585], [1.627, 2.932, 8.456], [8.802, 3.104, 6.935], [10.065, 9.17, 10.094], [5.395, 8.51, 7.44], [6.852, 3.969, 9.361], [9.376, 4.105, 10.23], [4.605, 7.196, 9.585], [9.749, 0.4, 6.926], [2.838, 5.842, 6.582], [2.74, 2.952, 9.676], [8.977, 5.623, 10.748], [8.118, 8.267, 11.919], [6.639, 9.308, 8.176], [1.596, 1.596, 6.236], [1.707, 2.103, 12.347], [2.412, 4.269, 6.296], [4.43, 9.796, 10.923], [8.155, 1.998, 11.049], [9.667, 7.594, 5.933], [8.064, 9.692, 5.418], [3.563, 5.911, 9.64], [0.899, 9.18, 9.178], [7.376, 5.182, 8.428], [8.177, 6.172, 9.438], [2.316, 2.372, 13.785], [3.761, 4.248, 9.581], [4.578, 6.549, 22.771], [4.248, 8.298, 24.582], [3.1, 10.049, 24.156], [7.057, 4.799, 24.536], [5.828, 4.738, 20.871], [9.502, 8.302, 24.579], [7.1, 10.052, 22.576], [0.627, 1.319, 20.912], [0.436, 1.299, 23.05], [3.242, 4.757, 20.538], [5.693, 4.798, 23.058], [0.68, 6.495, 18.85], [3.103, 3.048, 24.154], [1.805, 4.804, 24.532], [1.699, 4.331, 16.033], [7.106, 6.543, 22.574], [8.59, 2.984, 18.876], [10.12, 8.274, 19.154], [4.576, 3.049, 22.763], [4.574, 10.052, 22.772], [9.827, 6.552, 22.766], [1.804, 1.299, 24.522], [9.501, 4.804, 24.582], [2.109, 10.024, 20.54], [8.334, 1.306, 20.717], [8.356, 6.549, 24.159], [5.691, 1.301, 23.061], [9.499, 1.295, 24.578], [8.354, 3.05, 24.164], [8.755, 9.865, 19.22], [1.85, 3.053, 22.57], [2.095, 3.09, 20.448], [1.402, 2.802, 17.194], [7.106, 3.05, 22.578], [3.016, 3.221, 18.47], [9.826, 3.053, 22.774], [10.147, 8.547, 17.144], [9.802, 1.33, 19.335], [9.82, 10.049, 22.761], [7.06, 8.299, 24.528], [9.759, 4.878, 19.278], [1.85, 10.046, 22.569], [1.855, 6.548, 22.57], [4.61, 4.78, 18.821], [7.001, 6.428, 20.446], [4.245, 1.304, 24.582], [7.012, 10.173, 20.439], [3.103, 6.548, 24.157], [8.322, 4.771, 20.648], [7.175, 3.018, 20.437], [2.195, 6.52, 20.252], [3.104, 1.222, 20.214], [0.568, 3.133, 19.051], [0.918, 10.075, 18.904], [0.441, 4.803, 23.055], [0.702, 4.838, 20.878], [1.807, 8.301, 24.526], [5.94, 6.327, 18.763], [0.671, 8.307, 20.903], [8.354, 10.048, 24.158], [7.057, 1.303, 24.537], [1.016, 10.108, 16.759], [6.287, 8.298, 20.939], [4.247, 4.795, 24.577], [0.44, 8.303, 23.051], [5.689, 8.3, 23.058], [8.671, 6.946, 19.41], [5.846, 1.287, 20.878], [3.273, 6.281, 18.496], [6.029, 9.932, 18.691], [8.751, 8.867, 14.72], [3.159, 8.425, 20.057], [7.162, 1.178, 16.092], [7.257, 3.679, 16.572], [7.798, 9.519, 16.842], [5.965, 3.094, 18.788], [7.291, 5.115, 14.637], [10.306, 1.35, 17.273], [5.252, 2.225, 14.726], [6.33, 7.998, 16.188], [3.212, 10.075, 14.244], [9.853, 5.402, 14.184], [0.317, 6.227, 16.005], [0.502, 10.276, 14.796], [8.57, 3.122, 13.446], [2.528, 8.882, 16.371], [4.548, 8.109, 17.643], [3.824, 3.998, 14.784], [6.845, 7.728, 13.804], [9.431, 4.947, 17.264], [4.549, 1.29, 18.295], [2.404, 1.183, 16.727]]}, "structure_after_r2SCAN": {"cell_angstrom": [10.5, 10.5, 30.0], "elements": "O Si Si O O Si Si O O Si O O O O O O Si Si O O O O O Si O O O O O Si O O Si Si Si O O O O O Si O Si O O Si O Si O O O O O O Si Si Si O Si O Si O O O O O Si Si Si O O O O O Hf O O O O O Hf O Hf O Hf O O O O Hf O O O O O Hf O Hf Hf O Hf O O Hf Hf O O O O Hf O O Hf O O Hf Hf O Hf Hf O Hf Hf O O O Hf O O O O Hf O Hf O O Hf Hf O O O O O O O Pm La O O O O O Pm O La O O O Pm La Pm O La O", "tags": "10001001011011011111001100001111101001110010110010011001110010110010011122221221212122121122222112222121121211221221121211111121211221122211111111111111111111111111", "positions_angstrom": [[2.107, 3.112, 11.174], [0.858, 0.258, 6.804], [0.683, 7.931, 6.456], [0.767, 7.976, 8.087], [4.149, 5.877, 13.516], [5.648, 7.048, 6.711], [1.409, 3.101, 6.869], [5.183, 7.638, 11.95], [6.904, 7.275, 5.659], [5.749, 0.86, 14.707], [8.839, 0.401, 13.146], [8.52, 2.298, 8.332], [4.44, 0.296, 15.561], [-0.009, 1.924, 11.95], [2.857, 6.079, 8.176], [2.283, 0.554, 11.873], [3.663, 6.978, 12.466], [8.936, 1.809, 12.366], [10.117, 6.631, 11.036], [2.21, 9.187, 10.116], [10.346, 3.455, 6.611], [1.143, 9.414, 5.922], [4.719, 4.109, 16.497], [9.594, 8.181, 11.316], [4.306, 6.373, 6.055], [8.108, 4.556, 7.11], [7.948, 8.412, 7.743], [8.141, 2.042, 5.859], [-0.011, 8.82, 12.528], [8.158, 2.994, 9.769], [7.988, 5.306, 12.036], [2.948, 6.267, 11.14], [5.194, 8.409, 10.497], [8.178, 8.204, 6.123], [9.68, 9.606, 13.68], [1.36, 10.481, 8.327], [1.685, 6.778, 5.928], [3.353, 1.412, 9.686], [6.456, 9.098, 9.75], [2.912, 8.2, 13.151], [8.206, 0.493, 6.412], [6.148, 6.028, 7.859], [8.381, 4.645, 13.502], [6.993, 0.261, 7.507], [6.346, 10.012, 14.078], [3.057, 0.028, 10.527], [1.627, 2.932, 8.456], [8.802, 3.104, 6.935], [10.038, 9.129, 10.04], [5.395, 8.51, 7.44], [6.852, 3.969, 9.361], [9.356, 4.043, 10.232], [4.629, 7.173, 9.592], [9.749, 0.4, 6.926], [2.838, 5.842, 6.582], [2.736, 2.953, 9.678], [8.951, 5.561, 10.725], [8.085, 8.148, 11.808], [6.639, 9.308, 8.176], [1.596, 1.596, 6.236], [1.562, 2.013, 12.238], [2.412, 4.269, 6.296], [4.434, 9.804, 10.879], [8.034, 1.93, 10.989], [9.667, 7.594, 5.933], [8.064, 9.692, 5.418], [3.549, 5.923, 9.644], [0.899, 9.18, 9.178], [7.376, 5.182, 8.428], [8.2, 6.156, 9.412], [2.042, 2.159, 13.751], [3.743, 4.256, 9.61], [4.236, 6.32, 22.439], [3.906, 8.069, 24.25], [2.757, 9.819, 23.824], [6.714, 4.57, 24.204], [5.472, 4.531, 20.552], [9.159, 8.072, 24.247], [6.757, 9.823, 22.244], [0.308, 1.127, 20.609], [0.093, 1.07, 22.718], [2.895, 4.539, 20.217], [5.35, 4.569, 22.725], [0.375, 6.289, 18.552], [2.76, 2.819, 23.822], [1.462, 4.575, 24.2], [1.554, 4.2, 15.766], [6.763, 6.314, 22.242], [8.266, 2.794, 18.573], [9.754, 8.061, 18.871], [4.233, 2.82, 22.431], [4.232, 9.822, 22.439], [9.484, 6.323, 22.434], [1.461, 1.07, 24.19], [9.158, 4.575, 24.25], [1.831, 9.807, 20.234], [7.984, 1.062, 20.366], [8.013, 6.32, 23.827], [5.348, 1.072, 22.729], [9.156, 1.065, 24.246], [8.011, 2.821, 23.832], [8.36, 9.615, 18.885], [1.508, 2.824, 22.238], [1.777, 2.836, 20.112], [1.067, 2.672, 16.854], [6.763, 2.82, 22.246], [2.682, 3.051, 18.142], [9.484, 2.824, 22.442], [9.935, 8.334, 16.891], [9.484, 1.117, 19.026], [9.477, 9.82, 22.429], [6.717, 8.069, 24.196], [9.454, 4.667, 19.011], [1.508, 9.817, 22.237], [1.512, 6.319, 22.237], [4.257, 4.548, 18.517], [6.67, 6.186, 20.116], [3.902, 1.074, 24.25], [6.62, 9.95, 20.073], [2.76, 6.319, 23.825], [7.974, 4.533, 20.354], [6.837, 2.786, 20.122], [1.88, 6.322, 19.94], [2.782, 0.997, 19.81], [0.251, 2.896, 18.735], [0.524, 9.887, 18.702], [0.098, 4.574, 22.723], [0.362, 4.604, 20.569], [1.464, 8.072, 24.194], [5.679, 6.03, 18.387], [0.354, 8.075, 20.59], [8.011, 9.819, 23.826], [6.714, 1.074, 24.205], [0.783, 9.901, 16.64], [5.931, 8.066, 20.574], [3.904, 4.565, 24.245], [0.097, 8.073, 22.719], [5.346, 8.071, 22.726], [8.371, 6.675, 19.137], [5.506, 1.064, 20.57], [3.008, 6.114, 18.196], [5.609, 9.747, 18.296], [8.72, 8.63, 14.537], [2.865, 8.196, 19.8], [6.74, 1.385, 15.964], [7.034, 3.626, 16.476], [7.493, 9.566, 16.402], [5.64, 2.9, 18.501], [7.193, 5.015, 14.537], [9.976, 1.101, 16.981], [5.24, 2.128, 13.884], [6.115, 7.892, 15.964], [2.756, 10.171, 14.16], [9.762, 5.301, 13.972], [0.178, 6.098, 15.808], [0.418, 10.098, 14.648], [8.505, 3.008, 13.372], [2.439, 8.839, 16.375], [4.378, 7.858, 17.438], [3.735, 3.834, 14.412], [6.803, 7.602, 13.669], [9.248, 4.677, 16.977], [4.238, 1.156, 17.754], [2.082, 1.043, 16.463]]}, "notes_on_the_results": {"known_limit": "Where our DFT code holds a lanthanide's 4f shell in the core, it uses pslibrary's PAW files with an added f projector. That projector was set by agreement with VASP, so a repeat in VASP isn't wholly independent. "}, "run_times": ["melt and quench of 2 cells with the learned potential PET-MAD, 64 runs (164 atoms): 2,078 to 4,706 s each on 4 vCPUs (AMD EPYC, Intel Xeon).", "r²SCAN relaxation in our DFT code, 128 runs (164 atoms): 149 to 1,070 s each on 16 vCPUs (AMD EPYC, Intel Xeon).", "HSE06 single point in our DFT code, 4 runs (164 atoms): 526 to 915 s each on 16 vCPUs (AMD EPYC, Intel Xeon)."]}